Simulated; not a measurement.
{"formula": "La3Mg2Ga", "space_group": "Cmmm", "property": "electric field gradients and quadrupole couplings", "method": {"name": "r²SCAN", "program": "dft", "known_error": "In our tests on 74 crystals, 83 quadrupole couplings of various elements lay typically 10% from the measured ones, and within 25% four times in five, though small ones can be far off."}, "notes": ["The gradients are for atoms at rest. Vzz is the tensor's principal value of largest size. A coupling is the size of eQVzz/h, for the isotope's tabulated quadrupole moment Q (Stone, IAEA, INDC(NDS)-0833, 2021). A site's number counts its element's sites in the structure's order."], "caution": "Some of these results are doubtful; see the notes after them.", "structure": {"cell": {"a": 5.518, "b": 16.752, "c": 3.868}, "sites": [["La", "2a", 0, 0, 0], ["La", "4i", 0, 0.3472, 0], ["Mg", "4j", 0, 0.179, 0.5], ["Ga", "2c", 0.5, 0, 0.5]], "relaxed_in": "r²SCAN", "starting_structure": "a calculated one from the Alexandria database"}, "values": {"sites": {"La1": {"Vzz_1e21_V_per_m2": -4.73, "asymmetry": 0.8, "isotope": "139La", "quadrupole_coupling_size_MHz": 23.6, "highest_NQR_line_MHz": 4.7}, "La2": {"Vzz_1e21_V_per_m2": -4.01, "asymmetry": 0.71, "isotope": "139La", "quadrupole_coupling_size_MHz": 20.0, "highest_NQR_line_MHz": 4.05}, "Mg": {"Vzz_1e21_V_per_m2": -0.11, "asymmetry": 0.96, "isotope": "25Mg", "quadrupole_coupling_size_MHz": 0.548, "highest_NQR_line_MHz": 0.146}, "Ga": {"Vzz_1e21_V_per_m2": 1.29, "asymmetry": 0.62, "Vzz_axis": "along c", "isotope": "69Ga", "quadrupole_coupling_size_MHz": 5.35, "highest_NQR_line_MHz": 2.84}}}, "ground_state": {"method": "r²SCAN", "program": "dft", "energy_above_hull_meV_per_atom": 31, "magnetic_order": "none"}, "notes_on_the_results": {"notes": ["By Löwdin's projections, Ga's p orbital along the axis of Vzz holds 0.71 electrons, and the two across it 0.83 each on average. These counts move charge from anions to cations, so they compare only between sites with like neighbours, and to about 0.03 electron. In our tests an imbalance of under 0.2 electron followed the gradient poorly.", "At La1, La2 and Mg, a coarser mesh of k-points may change the gradient by up to a quarter, or by 0.04 × 10²¹ V/m² where it is small.", "Where the asymmetry is near 1, Vzz's sign and axis say little."]}, "run_times": {"this_property": ["r²SCAN single point with electric field gradients, 2 runs (6 atoms): 7 s (1,080 k-points) and 16 s (2,304 k-points) on 16 vCPUs (AMD EPYC).", "r²SCAN single point (6 atoms, 486 k-points): 26 s on 4 vCPUs (AMD EPYC).", "Together these used 7.9 vCPU-minutes."]}}